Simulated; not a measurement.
{"formula": "CsNpF8", "space_group": "P4/nmm", "property": "spin–orbit splittings at the band edges", "method": {"name": "r²SCAN with spin–orbit coupling", "program": "dft", "known_error": "In our tests on 11 semiconductors with no atom heavier than tellurium, r²SCAN's split-off energies were typically 5% under the measured ones (in Carrier and Wei, arXiv:cond-mat/0403409), while its gaps are usually too narrow, and its spin splittings have had only one test against measurement (Sakano et al., arXiv:1205.3005)."}, "notes": ["The bands, and so the gap, were made self-consistent with spin–orbit coupling, with no atom moved.", "The crystal has an inversion, which with time reversal keeps every level twofold, so no band's spins are split.", "The remaining notes are on the crystal's structure and ground state.", "Where empty 5f levels set the gap, that in r²SCAN can be far narrower than a hybrid functional's, and we haven't tested it against measurement.", "With spin–orbit coupling a gap in r²SCAN is usually too narrow, so it needn't be nearer the real one than the gap without."], "values": {"r²SCAN_gap_without_the_coupling_eV": 2.23, "r²SCAN_gap_with_the_coupling_eV": 1.51, "valence_top_at": "Γ", "conduction_bottom_at": "A", "valence_spin_splitting_meV": 0, "valence_spin_splitting_coefficient_α_eV_Å": 0, "conduction_spin_splitting_meV": 0, "conduction_spin_splitting_coefficient_α_eV_Å": 0}, "structure": {"origin_choice": 2, "cell": {"a": 7.893, "c": 5.493}, "sites": [["Cs", "2a", 0.75, 0.25, 0], ["Np", "2c", 0.25, 0.25, 0.3991], ["F", "8i", 0.25, 0.0317, 0.6044], ["F", "8j", 0.0964, 0.0964, 0.1866]], "relaxed_in": "r²SCAN", "starting_structure": "a guess, made by putting other elements into another crystal's structure, and relaxing or resizing it with learned potentials"}, "ground_state": {"method": "r²SCAN", "program": "dft", "energy_above_hull_meV_per_atom": 0, "magnetic_order": "none"}, "notes_on_the_results": {"notes": ["Without the coupling, neither edge is a threefold level that lies clear of the other bands, so no split-off energy is given."]}, "run_times": {"this_property": ["r²SCAN+SOC single point with band energies (20 atoms, 24 k-points, with a search for the band edges over many further k-points): 6.1 min on 16 vCPUs (Intel Xeon)."]}}